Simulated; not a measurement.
{"formula": "CsPH2Cl8", "space_group": "P-1", "property": "refractive index and optical absorption", "method": {"name": "r²SCAN+rVV10 by independent particles, moved to HSE06's gap, without excitons, local fields, phonons or spin–orbit coupling", "program": "dft", "known_error": "In our tests on 54 crystals with direct gaps over 1.2 eV, it missed the refractive index measured below the gap by 3% on average, while Abbe numbers were about a quarter too high, and absorption near the edge was often only half the measured."}, "notes": ["The onsets share the error of HSE06's gap. In our tests on 150 semiconductors to which it gave 1 to 4 eV, HSE06 missed the measured gap by 0.3 eV on average, and was up to about 1 eV too narrow in ionic ones.", "Coordinates of k are in the reciprocal axes of the conventional cell.", "The remaining notes are on the crystal's structure and ground state.", "The gap of a halide in r²SCAN+rVV10 is typically 25 to 35% too narrow, by our tests."], "structure": {"cell": {"a": 6.237, "b": 6.255, "c": 7.664, "alpha": 76.68, "beta": 84.61, "gamma": 83.45}, "sites": [["Cs", "1a", 0, 0, 0], ["P", "1g", 0, 0.5, 0.5], ["H", "2i", 0.3917, 0.2204, 0.2771], ["Cl", "2i", 0.0916, 0.5437, 0.7538], ["Cl", "2i", 0.197, 0.1837, 0.5397], ["Cl", "2i", 0.2745, 0.6632, 0.3667], ["Cl", "2i", 0.4612, 0.2132, 0.1127]], "relaxed_in": "r²SCAN+rVV10", "starting_structure": "a calculated one from the Alexandria database"}, "values": {"refractive_index_at_long_wavelengths": 1.74, "electronic_permittivity": 3.03, "refractive_index_at_589_nm": 1.77, "refractive_index_at_589_nm_by_polarisation": {"at 39° from a": 1.75, "at 26° from b": 1.76, "at 26° from c": 1.81}, "birefringence_at_long_wavelengths": 0.056, "birefringence_at_589_nm": 0.058, "abbe_number": 33, "onset_of_direct_absorption_at_1_per_μm_eV": 3.56, "onset_above_band_gap_eV": 0.2, "onset_of_direct_absorption_at_10_per_μm_eV": 7.07, "direct_absorption_at_589_nm_per_μm": 0, "efficiency_of_an_ideal_solar_cell_0.5_μm_thick_by_direct_absorption_percent": 0.9}, "ground_state": {"method": "r²SCAN+rVV10", "program": "dft", "energy_above_hull_meV_per_atom": 24, "magnetic_order": "none"}, "notes_on_the_results": {"notes": ["Every transition is moved up by 1.02 eV, which makes the least direct gap 3.52 eV, as in HSE06. The band gap in HSE06 is 3.36 eV, and without phonons nothing is absorbed between the two.", "The transition across r²SCAN+rVV10's least direct gap, at the zone-boundary point k = (0.5, 0.5, 0), is forbidden or nearly so: its Kane energy 2|p|²/m is under 0.01 eV. No transition at that point up to 3.0 eV higher has a mean Kane energy of 1 eV.", "Some polarisation reaches 1 per μm at 3.54 eV, and at 3.62 eV all of them do, a spread of 0.08 eV. The first polarisation lies at 21° from c and the last at 39° from b, 83° apart.", "Up to 11 eV, the mean ε₂, smoothed by 0.1 eV, has peaks of 0.65 at 4.3 eV, 0.58 at 7.2 eV and 7.0 at 8.7 eV."]}, "run_times": {"this_property": ["HSE06 single point with band energies (12 atoms, 45 k-points, bands at 7 k-points): 21 s on 16 vCPUs (Intel Xeon).", "r²SCAN+rVV10 single point with independent-particle optics (12 atoms, 72 k-points, 36-point k-mesh for the optics, 90 bands, k·p interpolation between the k-points): 10 s on 16 vCPUs (AMD EPYC).", "r²SCAN+rVV10 single point with independent-particle optics (12 atoms, 72 k-points, 1 k-point for the optics, 24 empty bands): 14 s on 16 vCPUs (Intel Xeon).", "Together these used 12 vCPU-minutes."]}}